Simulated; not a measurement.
{"formula": "CsIn4Cl5", "space_group": "C2/m", "property": "relaxed structure and formation energy", "method": {"name": "r²SCAN+rVV10", "program": "dft"}, "notes": ["A learned potential took the relaxation's first steps, and DFT finished it. No distortion of lower symmetry was looked for, except any that an order of spins or orbitals brings, so the crystal may be unstable against one.", "The hull is built from a list of measured and predicted phases of these elements, in the same method. Most of those were relaxed by a learned potential and then loosely by DFT, which in a few left the potential's cell as it was.", "A label such as In1 counts that element's sites, in the structure's order.", "The formation energy is relative to bcc Cs, fcc In and Cl₂ molecules.", "Our list of phases has no other structure of this formula, so none was compared.", "The gap of a halide in r²SCAN+rVV10 is typically 25 to 35% too narrow, by our tests."], "values": {"formation_energy_eV_per_atom": -1.19, "energy_above_hull_meV_per_atom": 120, "cohesive_energy_eV_per_atom": 2.98, "band_gap_eV": 2.09, "gap_is_direct": false, "least_direct_gap_eV": 2.16, "density_g_per_cm3": 3.84, "volume_Å3_per_atom": 33.29, "magnetic_order": "none", "dimensions_of_bonding": 3, "is_polar": false, "nearest_neighbours_Å": {"In–Cl": 2.94, "Cs–Cl": 3.41}, "neighbours": {"Cs": "6 Cl (4 at 3.41 and 2 at 3.49 Å) [CsCl₆ octahedron, angles 86 to 94°]", "In1": "6 Cl at 3.09 to 3.27 Å [InCl₆ octahedron, angles 82 to 98°]", "In2": "6 Cl at 2.94 to 3.46 Å [InCl₆ octahedron, uneven bonds, angles 82 to 98°]", "Cl1": "6 In (2 at 3.16 and 4 at 3.19 Å)", "Cl2": "5 In (1 at 2.94, 2 at 3.16 and 2 at 3.27 Å) and 1 Cs at 3.49 Å", "Cl3": "4 In (2 at 3.09, 1 at 3.10 and 1 at 3.46 Å) and 2 Cs at 3.41 Å"}, "lowest_mixture_of_other_formulas": [{"formula": "Cs3In2Cl9", "space_group": "R-3c", "share_of_atoms": 0.467, "formation_energy_eV_per_atom": -1.942, "structure_is_from": "the Materials Project"}, {"formula": "In7Cl9", "space_group": "Pa-3", "share_of_atoms": 0.356, "formation_energy_eV_per_atom": -1.137, "structure_is_from": "the Materials Project"}, {"formula": "In", "share_of_atoms": 0.178}], "energy_above_that_mixture_meV_per_atom": 120}, "structure": {"cell": {"a": 15.002, "b": 4.653, "c": 10.791, "beta": 117.89}, "sites": [["Cs", "2a", 0, 0, 0], ["In", "4i", 0.199, 0, 0.7907], ["In", "4i", 0.4001, 0, 0.5953], ["Cl", "2c", 0, 0, 0.5], ["Cl", "4i", 0.2099, 0, 0.3313], ["Cl", "4i", 0.376, 0, 0.0936]], "relaxed_in": "r²SCAN+rVV10", "before_relaxation": {"source": "a calculated one from the Alexandria database", "space_group": "C2/m", "cell": {"a": 15.434, "b": 4.655, "c": 11.393, "beta": 119.42}, "sites": [["Cs", "2a", 0, 0, 0], ["In", "4i", 0.1959, 0, 0.7929], ["In", "4i", 0.3969, 0, 0.5913], ["Cl", "2c", 0, 0, 0.5], ["Cl", "4i", 0.2061, 0, 0.3205], ["Cl", "4i", 0.3858, 0, 0.1046]]}}, "notes_on_the_results": {"notes": ["Through its 6 Cl, In1 shares edges with 9 In, and corners with 4 In (In–Cl–In 170 to 180°). Through its 6 Cl, In2 shares edges with 10 In, and corners with 5 In (In–Cl–In 170 to 180°). That count leaves out Cs.", "No moments survive from a start with parallel spins.", "The band gap is indirect, from the zone-boundary point k = (0.5, 0.5, −0.5) to the zone-boundary point k = (0, 0, 0.5). The least direct gap lies at the zone-boundary point k = (0, 0, 0.5). Here k is in the reciprocal axes of the conventional cell."], "on_the_method": {"known_error": "On compounds with a large volume per atom in our tests, it missed measured formation enthalpies by 0.06 eV per atom and volumes by 1.7% on average. Its competing phases and elements may have used any of our builds. Put on one zero, their energies agreed within 0.13 meV per atom in nine of ten, but about one magnetic run in fifty ended in another state."}}, "run_times": {"relaxation_and_ground_state": ["The learned potential PET-MAD, first guess at the structure, which DFT may not use (10 atoms): 12 s on 4 vCPUs (AMD EPYC).", "r²SCAN+rVV10 single point (10 atoms, 30 k-points, spin-polarised): 16 s on 4 vCPUs (Intel Xeon).", "r²SCAN+rVV10 relaxation, 2 runs (10 atoms): 11 s (120 k-points, 2 steps) and 22 s (30 k-points, 10 steps) on 16 vCPUs (Intel Xeon).", "r²SCAN+rVV10 single point with band energies, 2 runs (10 atoms, 30 k-points): 11 s (bands at 50 k-points) and 16 s (bands at 91 k-points) on 16 vCPUs (Intel Xeon).", "r²SCAN+rVV10 single point with band energies (10 atoms, 30 k-points, bands at 26 k-points): 19 s on 4 vCPUs (Intel Xeon).", "Together these used 19 vCPU-minutes."]}}